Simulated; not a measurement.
{"formula": "Sr3Te2S", "space_group": "I4/mmm", "property": "point defect", "of": {"defect": "Te on S's site"}, "method": {"name": "DD-RSH-CAM supercell at one k-point, with the atoms held where r²SCAN+rVV10 left them after a search in PBEsol, and corrected for its size", "program": "VASP 6.6.1, with our DFT code for the band gap and the permittivities, and pydefect 0.10.1 for the correction"}, "notes": ["Charges from +2 to −2 were calculated, in a supercell of 54 atoms whose images lie 13.7 Å apart. There, at one mean-value k-point, away from Γ, VASP relaxed 17 defect structures with PBEsol, and then, with r²SCAN+rVV10, the best at each charge that the defect held. A relaxation stops, often at its first step in the second functional, once it is predicted to gain under 4 meV more in the first or 8 meV in the second, and that gain is counted. One that runs out of steps may have up to 50 meV left. The size correction (after Kumagai and Oba) uses a static permittivity of 10.3 to 15.3 by axis.", "An electron that might trap itself beside it wasn't sought. Only the nearest neighbours are listed, so longer bonds may be left out.", "The remaining notes are on the crystal's structure and ground state.", "The gap in r²SCAN+rVV10 is typically 20 to 30% too narrow, by our tests.", "With spin–orbit coupling a gap in r²SCAN+rVV10 is usually too narrow, so it needn't be nearer the real one than the gap without."], "caution": "Some of these results are doubtful; see the notes after them.", "structure": {"cell": {"a": 4.589, "c": 19.305}, "sites": [["Sr", "2a", 0, 0, 0], ["Sr", "4e", 0, 0, 0.3433], ["Te", "4e", 0, 0, 0.168], ["S", "2b", 0, 0, 0.5]], "relaxed_in": "r²SCAN+rVV10", "starting_structure": "a calculated one from the Alexandria database"}, "values": {"host_band_gap_eV": 3.03, "stable_charges": [2, 0], "further_charges_may_be_stable": true, "transition_levels": [{"charges": "+2/0", "above_valence_band_eV": 0.04, "below_conduction_band_eV": 2.99}]}, "ground_state": {"method": "r²SCAN+rVV10", "program": "our DFT code", "energy_above_hull_meV_per_atom": 64, "magnetic_order": "none"}, "notes_on_the_results": {"notes": ["VASP then ran DD-RSH-CAM on two of the defect's structures and on the perfect cell, with the atoms held. Those are the states that were stable in r²SCAN or might become so, and the hybrid hasn't tested any other charge. The valence-band top is the perfect cell's highest level, moved by r²SCAN's step from its k-point to the true top, and the gap of 3.0 eV is DD-RSH-CAM's by our DFT code. These values leave out spin–orbit coupling, which narrows the ground state's gap by 0.26 eV. DD-RSH-CAM's share of exact exchange falls from 100% at short range to 20% at long range, which is the inverse of the crystal's electronic permittivity, and is half way between at 0.4 Å.", "As the Fermi level rises through the gap, the defect's charge goes from +2 to 0. (+2/0) lies 0.04 eV above the valence-band top and 2.99 eV below the conduction-band bottom. It takes more than one electron at once, and there the charge +1 lies at most 0.04 eV higher (which is what a free hole adds to the charge of 0), so the size of any negative U isn't known. No negative state was found to be stable in the gap.", "Counting from the valence-band top, the study from r²SCAN+rVV10's energies, in HSE06's gap of 2.5 eV, has no level in the gap.", "At a charge of 0, it has 6 Sr at 3.22 to 3.38 Å, where S had 6 Sr at 3.03 to 3.24 Å. At a charge of +2, it has 1 S at 2.49 Å and 2 Sr at 3.29 Å, where S had 6 Sr at 3.03 to 3.24 Å (of which 4 Sr are now 3.32 to 4.04 Å away), and lies 0.7 Å off the site, and one S atom has moved 1.4 Å towards the defect's site.", "That near the valence-band top, and at so high a charge, (+2/0) may not lie in the gap at all, given the error of the correction for the cell's size."], "on_the_method": {"known_error": "This sort of defect wasn't checked systematically, but donors' levels deeper than 0.1 eV were 0.4 eV from measured ones on average, and anion vacancies' 0.2 eV."}}, "run_times": {"this_property": ["Our DFT code, r²SCAN DFPT permittivity and Born charges with their ground state (6 atoms, 72 k-points, further k-points of its own for the field's response): 47 s on 4 vCPUs (Intel Xeon).", "Our DFT code, RPA@r²SCAN dielectric matrix at one q-point with its ground state (6 atoms, 9 k-points, 848 empty bands, 150 eV screening cutoff): 35 s on 16 vCPUs (Intel Xeon).", "Our DFT code, DD-RSH-CAM single point (6 atoms, 75 k-points): 43 s on 16 vCPUs (Intel Xeon).", "Our DFT code, DD-RSH-CAM's screened stand-in single point with band energies (6 atoms, 75 k-points, bands at 3 k-points): 60 s on 16 vCPUs (Intel Xeon).", "Our DFT code, r²SCAN single point, 2 runs (6 atoms): 5 s (75 k-points) and 7 s (243 k-points) on 4 vCPUs (AMD EPYC).", "Our DFT code, r²SCAN single point with band energies, 4 runs (6 atoms): from 5 s (75 k-points, bands at 6 k-points) to 10 s (75 k-points, bands at 50 k-points) on 4 vCPUs, summing to 30 s.", "Our DFT code, HSE06 single point with band energies (6 atoms, 75 k-points, bands at 3 k-points): 66 s on 16 vCPUs (Intel Xeon).", "Our DFT code, r²SCAN DFPT Γ-point phonons, permittivity and Born charges with their ground state (6 atoms, 72 k-points, further k-points of its own for the field's response): 26 s on 16 vCPUs (Intel Xeon).", "pydefect, finite-size charge corrections, 20 runs: 2 to 3 s each on 4 vCPUs (AMD EPYC), summing to 47 s.", "Its runs, timed or not, include those on the perfect crystal, and the semilocal search for the defect's structures."]}}